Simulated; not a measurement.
{"material": "YB₁₂ on Ge(111)", "family": "metallic compounds on silicon and germanium", "design": {"semiconductor": "Ge", "face": "(111)", "contact": "YB12"}, "name": "YB₁₂ on Ge(111)", "semiconductor": "Ge", "semiconductor_face": "(111)", "contact": "YB12", "contact_structure": "relaxed from COD 2310102", "contact_space_group": "Fm-3m", "spin": "none, so any magnetic order is left out", "terminating_element": null, "segregated_element": null, "method": "Periodic cells of alternating semiconductor and contact, each with two interfaces and its own orientation of the contact, which takes the strain. The learned potential PET-MAD chose each cell's endings and arrangement. Our DFT code then relaxed all but the semiconductor's middle in r²SCAN (PAW, 480 eV). A barrier joins r²SCAN's Fermi level to the bulk's HSE06 band edges through the electrostatic potential in that middle, with spin–orbit coupling in the valence edge. It and the interface energy are means of the cell's two interfaces. The interface energy is against the bulk semiconductor and the strained contact, whose strain energy is the learned potential's, at the chemical potentials given, which are in the middle of any range that is left free, and against the pure element for any added atoms. That with no reservoir has each cell at the potentials that favour it least, of those that the two crystals allow. A relaxation has settled once its forces are under 0.12 eV/Å and the next step promises under 0.03 eV, or once they are under 0.35 eV/Å and two steps have gained under 0.03 eV.", "check_against_measurements": {"summary": "This method failed its comparison with measurements on such contacts. Against published barriers of 12 compound contacts on Si and Ge, half of them sputtered nitrides and most with one reading, it was 0.30 eV off (root mean square). The difference between two contacts was 0.36 eV off, which is worse than the 0.26 eV of predicting none, and had the right sign in only 7 of 18 pairs that differ by 0.2 eV or more. Three of the nitrides, including the worst miss, had an amorphous layer at the interface, which the calculation lacks, but it fails without them too. SiGe and interface energies are unchecked. So these values are this method's, and aren't known to be a real contact's.", "properties": {}}, "known_limit": "In the comparison with measurements, six of the seven contacts on Ge whose electron barriers were calculated under 0.35 eV measure 0.49 to 0.60 eV. So a low calculated electron barrier on Ge, or a high one for holes, is probably not a real contact's.", "notes": ["every interface is clean and at 0 K; the search lets the outer 3 to 4 Å of each crystal mix, which for a reactive metal can take up most or all of the contact, as that may be only 11 Å thick", "the search is short and can miss the lowest arrangement, and the barriers have no image lowering or band bending", "the k-mesh is shifted to leave out the zone's centre, so states at a band's very edge aren't sampled; a negative barrier means that the Fermi level lies in the band, and its size is rough", "VASP supplied the band edges' small steps from the k-mesh to the true extrema, and the spin–orbit shift"], "caution": "Some of these results are doubtful; see the notes after them.", "electron_barrier_eV": 0.48, "hole_barrier_eV": 0.18, "hse06_band_gap_eV": 0.65, "interface_energy_J_per_m2": 1.49, "interface_energy_with_no_reservoir_J_per_m2": 1.99, "values_are": "means over the cells", "cells_without_a_result": 0, "barrier_standard_error_eV": 0.17, "barrier_standard_error_is": "from these cells' scatter", "chemical_potentials_against_the_elements_eV": {"Ge": 0.0, "Y": -1.74, "B": -0.14}, "cells": [{"contact_face": "(111)", "contact_strains_percent": [0.2, 0.2], "area_angstrom2": 97.6, "formula": "B168Ge98Y18", "electron_barrier_eV": 0.3, "hole_barrier_eV": 0.35, "interface_energy_J_per_m2": 1.46, "depth_of_the_deepest_atom_whose_bonding_differs_from_the_bulks_angstrom": 3.4, "k_mesh": [4, 4, 1], "largest_force_eV_per_angstrom": 0.11, "relaxation_settled": true, "thickest_mixed_layer_angstrom": 1.2, "contact_atoms": 186, "contact_atoms_over_3.6_angstrom_from_the_semiconductors": 128, "structure_from_the_learned_potential": {"lattice_angstrom": [[-2.007, 10.427, 0.0], [-8.027, -6.951, 0.0], [-4.117, -1.214, 39.54]], "species": ["B", "B", "B", "B", "B", "B", "B", "B", "B", "B", "B", "B", "B", "B", "B", "B", "B", "B", "B", "B", "B", "B", "B", "B", "B", "B", "B", "B", "B", "B", "B", "B", "B", "B", "B", "B", "Y", "Y", "Y", "Y", "B", "B", "B", "B", "B", "B", "B", "B", "B", "B", "B", "B", "Ge", "Ge", "Ge", "Ge", "Ge", "Ge", "Ge", "Y", "Ge", "Ge", "Ge", "Ge", "Ge", "Ge", "Ge", "Ge", "Ge", "Ge", "Ge", "Ge", "Ge", "Ge", "Ge", "Ge", "Ge", "Ge", "Ge", "Ge", "Ge", "Ge", "Ge", "Ge", "Ge", "Ge", "Ge", "Ge", "Ge", "Ge", "Ge", "Ge", "Ge", "Ge", "Ge", "Ge", "Ge", "Ge", "Ge", "Ge", "Ge", "Ge", "Ge", "Ge", "Ge", "Ge", "Ge", "Ge", "Ge", "Ge", "Ge", "Ge", "Ge", "Ge", "Ge", "Ge", "Ge", "Ge", "Ge", "Ge", "Ge", "Ge", "Ge", "Ge", "Ge", "Ge", "Ge", "Ge", "Ge", "Ge", "Ge", "Ge", "Ge", "Ge", "Ge", "Ge", "Ge", "Ge", "Ge", "Ge", "Ge", "Ge", "Ge", "Ge", "Y", "Ge", "Ge", "Ge", "Ge", "Ge", "Ge", "Ge", "B", "B", "B", "B", "B", "B", "B", "B", "B", "B", "B", "B", "Y", "Y", "Y", "Y", "B", "B", "B", "B", "B", "B", "B", "B", "B", "B", "B", "B", "B", "B", "B", "B", "B", "B", "B", "B", "B", "B", "B", "B", "B", "B", "B", "B", "B", "B", "B", "B", "B", "B", "B", "B", "B", "B", "B", "B", "B", "B", "B", "B", "B", "B", "B", "B", "Y", "Y", "Y", "Y", "B", "B", "B", "B", "B", "B", "B", "B", "B", "B", "B", "B", "B", "B", "B", "B", "B", "B", "B", "B", "B", "B", "B", "B", "B", "B", "B", "B", "B", "B", "B", "B", "B", "B", "B", "B", "B", "B", "B", "B", "B", "B", "B", "B", "B", "B", "B", "B", "Y", "Y", "Y", "Y", "B", "B", "B", "B", "B", "B", "B", "B", "B", "B", "B", "B"], "cartesian_positions_angstrom": [[-6.331, -0.518, -15.558], [-4.697, -1.098, -15.547], [-8.337, 1.856, -15.542], [-1.677, 7.643, -15.477], [-7.679, -1.692, -15.492], [-2.325, 2.962, -15.463], [-0.687, 2.414, -15.457], [-1.339, 5.856, -15.486], [-8.664, 3.547, -15.491], [-3.307, 8.21, -15.427], [-7.316, 4.716, -15.432], [-6.644, 1.247, -15.46], [-5.69, 4.156, -15.433], [-4.633, 7.016, -15.48], [-4.317, 5.321, -15.465], [-3.678, 1.782, -15.413], [-5.353, 2.39, -15.443], [-1.631, -0.459, -15.455], [-7.335, -3.381, -15.44], [-3.359, 0.085, -15.399], [-2.634, 4.724, -15.437], [-0.317, 0.661, -15.425], [-4.312, -2.843, -15.383], [-5.625, -3.956, -15.387], [-7.342, -0.661, -14.102], [-7.736, 1.071, -14.077], [-9.049, -0.122, -14.055], [-4.007, -1.708, -14.018], [-8.38, 4.519, -13.993], [-3.32, 2.77, -13.968], [-8.036, -5.254, -13.968], [-3.667, 4.522, -13.975], [-2.582, -0.661, -13.962], [-4.362, 7.946, -13.968], [-5.053, 3.356, -13.953], [-6.637, -4.106, -13.916], [-2.018, 9.297, -13.319], [-5.048, 0.734, -13.311], [-0.924, 4.177, -13.313], [-6.004, 5.836, -13.257], [-5.053, -1.751, -12.696], [-6.734, -1.331, -12.685], [-7.877, 3.611, -12.631], [-6.176, 3.112, -12.613], [-7.462, 1.947, -12.639], [-1.949, 6.641, -12.606], [-3.64, 7.099, -12.596], [-3.137, 5.387, -12.591], [-2.338, 0.354, -12.575], [-2.556, 2.098, -12.574], [-0.945, 1.397, -12.541], [-6.264, -3.019, -12.529], [-8.171, 0.2, -11.517], [-7.437, -6.065, -11.178], [-2.892, 3.665, -11.149], [-3.421, -0.677, -11.127], [-5.279, 3.447, -10.894], [-5.783, -4.234, -10.872], [-4.701, 7.396, -10.888], [-6.051, -1.392, -10.301], [-7.993, -6.909, -8.862], [-8.113, 0.081, -8.821], [-2.072, 3.51, -8.786], [-3.912, 0.0, -8.668], [-4.041, 6.93, -8.596], [-5.975, 3.462, -8.573], [-6.004, -3.598, -8.446], [-8.102, -2.292, -7.847], [-1.929, 1.206, -7.852], [-2.041, 8.181, -7.859], [-6.024, 1.12, -7.827], [-3.995, 4.624, -7.743], [-8.047, 4.509, -7.74], [-3.99, -2.314, -7.717], [-8.027, -2.317, -5.325], [-2.007, 8.11, -5.325], [-6.02, 1.158, -5.325], [-8.027, 4.634, -5.325], [-2.007, 1.158, -5.325], [-4.013, 4.634, -5.325], [-4.013, -2.317, -5.325], [-6.02, -1.158, -4.506], [-8.027, 2.317, -4.506], [-4.013, 2.317, -4.506], [-6.02, 5.793, -4.506], [-8.027, -4.634, -4.506], [-2.007, 5.793, -4.506], [-2.007, -1.158, -4.506], [-6.02, -1.158, -2.048], [-8.027, 2.317, -2.048], [-4.013, 2.317, -2.048], [-6.02, 5.793, -2.048], [-8.027, -4.634, -2.048], [-2.007, 5.793, -2.048], [-2.007, -1.158, -2.048], [-4.013, 0.0, -1.229], [-6.02, 3.476, -1.229], [-2.007, 3.476, -1.229], [-4.013, 6.951, -1.229], [-6.02, -3.476, -1.229], [-8.027, 0.0, -1.229], [-2.007, 10.427, -1.229], [-4.013, 0.0, 1.229], [-6.02, 3.476, 1.229], [-2.007, 3.476, 1.229], [-4.013, 6.951, 1.229], [-6.02, -3.476, 1.229], [-8.027, 0.0, 1.229], [0.0, 0.0, 1.229], [-2.007, 1.158, 2.048], [-4.013, 4.634, 2.048], [-8.027, -2.317, 2.048], [-2.007, 8.11, 2.048], [-4.013, -2.317, 2.048], [-6.02, 1.158, 2.048], [-8.027, 4.634, 2.048], [-2.007, 1.158, 4.506], [-4.013, 4.634, 4.506], [-8.027, -2.317, 4.506], [-2.007, 8.11, 4.506], [-4.013, -2.317, 4.506], [-6.02, 1.158, 4.506], [-8.027, 4.634, 4.506], [-8.027, -4.634, 5.325], [-2.007, 5.793, 5.325], [-6.02, -1.158, 5.325], [-8.027, 2.317, 5.325], [-2.007, -1.158, 5.325], [-4.013, 2.317, 5.325], [-6.02, 5.793, 5.325], [-6.016, -1.142, 7.718], [-5.929, 5.705, 7.74], [-1.998, -1.156, 7.743], [-1.984, 5.765, 7.83], [-8.041, 2.405, 7.848], [-4.102, 2.319, 7.858], [-8.097, -4.695, 7.847], [-5.917, -3.533, 8.439], [-3.991, 6.976, 8.576], [-4.017, -0.038, 8.595], [-7.986, 0.085, 8.659], [-0.075, -0.048, 8.784], [-2.131, 3.433, 8.821], [-6.054, 3.518, 8.86], [-7.844, -2.462, 10.294], [-4.761, -0.369, 10.886], [-5.257, -3.661, 10.859], [-3.64, 7.573, 10.896], [-7.163, 0.17, 11.118], [-2.623, 9.741, 11.144], [-6.508, 4.424, 11.176], [-2.259, 3.447, 11.511], [-6.55, -3.467, 12.518], [-7.715, 3.35, 12.539], [-9.127, 2.3, 12.566], [-7.508, 1.618, 12.565], [-2.233, -0.028, 12.587], [-3.964, 0.391, 12.591], [-2.718, 1.629, 12.605], [-3.426, 4.927, 12.636], [-3.793, 6.627, 12.615], [-5.074, 5.395, 12.622], [-8.25, -3.032, 12.67], [-7.044, -1.787, 12.692], [-4.058, -2.291, 13.255], [-8.105, -5.677, 13.308], [-9.198, -0.541, 13.303], [-5.058, 2.887, 13.318], [-5.793, -4.334, 13.907], [-5.064, 0.192, 13.96], [-6.753, 0.898, 13.952], [-3.442, 7.722, 13.957], [-1.742, -0.916, 13.971], [-2.064, 8.929, 13.962], [-7.509, 4.305, 13.969], [-6.11, 5.423, 13.985], [-6.556, -0.86, 14.014], [-2.796, 4.256, 14.072], [-2.417, 2.516, 14.057], [-1.103, 3.734, 14.092], [-7.789, 0.591, 15.384], [-6.778, -4.588, 15.423], [-5.733, -1.7, 15.381], [-5.424, -3.393, 15.388], [-2.773, -1.1, 15.442], [-6.768, 3.511, 15.423], [-9.419, 1.165, 15.4], [-4.397, -0.526, 15.465], [-2.755, 6.97, 15.446], [-5.414, 4.677, 15.475], [-6.454, 1.813, 15.45], [-1.417, 0.063, 15.449], [-5.749, 6.431, 15.434], [-4.761, 1.224, 15.427], [-4.45, 7.558, 15.438], [-8.414, -4.042, 15.474], [-9.764, 2.929, 15.468], [-2.41, 5.28, 15.465], [-3.786, 4.115, 15.526], [-1.75, 1.75, 15.497], [-8.466, 4.07, 15.461], [-3.458, 2.351, 15.471], [-7.431, -1.157, 15.542], [-8.748, -2.283, 15.556], [-1.397, 2.758, 16.935], [-5.472, -0.757, 16.885], [-2.398, 7.974, 16.886], [-6.452, 4.478, 16.906], [-3.108, 3.294, 16.948], [-7.131, -0.095, 16.919], [-4.113, 8.532, 16.901], [-8.135, 5.058, 16.909], [-1.797, 4.509, 16.955], [-5.755, 1.024, 16.903], [-2.784, 9.717, 16.922], [-6.791, 6.241, 16.882], [-8.112, 2.364, 17.599], [-4.102, 5.838, 17.607], [-7.105, -2.853, 17.613], [-3.098, 0.614, 17.612], [-0.752, 2.001, 18.326], [-4.804, -1.508, 18.285], [-1.76, 7.225, 18.29], [-5.789, 3.716, 18.296], [-7.101, -5.562, 18.316], [-3.099, -2.066, 18.3], [-8.106, -0.304, 18.312], [-4.093, 3.123, 18.331], [-0.452, 0.235, 18.321], [-4.449, -3.257, 18.293], [-1.444, 5.464, 18.335], [-5.448, 1.96, 18.309], [-1.779, 1.776, 19.772], [-5.791, -1.691, 19.766], [-2.782, 6.988, 19.725], [-6.798, 3.514, 19.761], [-8.424, 4.082, 19.773], [-4.415, 7.546, 19.737], [-7.422, -1.131, 19.743], [-3.408, 2.348, 19.786], [-8.453, -3.987, 19.782], [-4.424, -0.524, 19.731], [-9.448, 1.219, 19.768], [-5.439, 4.686, 19.754], [-9.773, 2.914, 19.759], [-5.77, 6.377, 19.741], [-8.776, -2.297, 19.778], [-4.749, 1.169, 19.748], [-6.762, -4.586, 19.784], [-2.734, -1.125, 19.792], [-7.748, 0.627, 19.798], [-3.738, 4.109, 19.773], [-1.434, 0.012, 19.805], [-5.452, -3.458, 19.769], [-2.439, 5.232, 19.795], [-6.442, 1.753, 19.791], [-9.461, 3.892, 21.229], [-5.443, 7.368, 21.189], [-8.426, -1.291, 21.216], [-4.45, 2.138, 21.224], [-1.116, 1.017, 21.249], [-5.126, -2.483, 21.227], [-2.106, 6.256, 21.21], [-6.127, 2.764, 21.235], [-7.794, -4.765, 21.246], [-3.791, -1.294, 21.225], [-8.774, 0.457, 21.241], [-4.754, 3.906, 21.214], [-6.104, 0.038, 21.939], [-2.09, 3.514, 21.928], [-7.117, 5.248, 21.926], [-3.1, 8.734, 21.926], [-8.813, 3.126, 22.63], [-4.81, 6.601, 22.577], [-7.752, -2.041, 22.607], [-3.793, 1.398, 22.628], [-7.116, 2.577, 22.628], [-3.106, 6.076, 22.588], [-6.09, -2.675, 22.634], [-2.092, 0.835, 22.658], [-8.434, 1.372, 22.649], [-4.424, 4.85, 22.602], [-7.486, -3.809, 22.647], [-3.45, -0.345, 22.62]]}, "structure_relaxed_in_r2scan": {"lattice_angstrom": [[-2.007, 10.427, 0.0], [-8.027, -6.951, 0.0], [-4.118, -1.224, 39.589]], "species": ["B", "B", "B", "B", "B", "B", "B", "B", "B", "B", "B", "B", "B", "B", "B", "B", "B", "B", "B", "B", "B", "B", "B", "B", "B", "B", "B", "B", "B", "B", "B", "B", "B", "B", "B", "B", "Y", "Y", "Y", "Y", "B", "B", "B", "B", "B", "B", "B", "B", "B", "B", "B", "B", "Ge", "Ge", "Ge", "Ge", "Ge", "Ge", "Ge", "Y", "Ge", "Ge", "Ge", "Ge", "Ge", "Ge", "Ge", "Ge", "Ge", "Ge", "Ge", "Ge", "Ge", "Ge", "Ge", "Ge", "Ge", "Ge", "Ge", "Ge", "Ge", "Ge", "Ge", "Ge", "Ge", "Ge", "Ge", "Ge", "Ge", "Ge", "Ge", "Ge", "Ge", "Ge", "Ge", "Ge", "Ge", "Ge", "Ge", "Ge", "Ge", "Ge", "Ge", "Ge", "Ge", "Ge", "Ge", "Ge", "Ge", "Ge", "Ge", "Ge", "Ge", "Ge", "Ge", "Ge", "Ge", "Ge", "Ge", "Ge", "Ge", "Ge", "Ge", "Ge", "Ge", "Ge", "Ge", "Ge", "Ge", "Ge", "Ge", "Ge", "Ge", "Ge", "Ge", "Ge", "Ge", "Ge", "Ge", "Ge", "Ge", "Ge", "Ge", "Ge", "Y", "Ge", "Ge", "Ge", "Ge", "Ge", "Ge", "Ge", "B", "B", "B", "B", "B", "B", "B", "B", "B", "B", "B", "B", "Y", "Y", "Y", "Y", "B", "B", "B", "B", "B", "B", "B", "B", "B", "B", "B", "B", "B", "B", "B", "B", "B", "B", "B", "B", "B", "B", "B", "B", "B", "B", "B", "B", "B", "B", "B", "B", "B", "B", "B", "B", "B", "B", "B", "B", "B", "B", "B", "B", "B", "B", "B", "B", "Y", "Y", "Y", "Y", "B", "B", "B", "B", "B", "B", "B", "B", "B", "B", "B", "B", "B", "B", "B", "B", "B", "B", "B", "B", "B", "B", "B", "B", "B", "B", "B", "B", "B", "B", "B", "B", "B", "B", "B", "B", "B", "B", "B", "B", "B", "B", "B", "B", "B", "B", "B", "B", "Y", "Y", "Y", "Y", "B", "B", "B", "B", "B", "B", "B", "B", "B", "B", "B", "B"], "cartesian_positions_angstrom": [[-6.332, -0.449, -15.494], [-4.708, -1.019, -15.491], [-8.384, 1.874, -15.494], [-1.711, 7.656, -15.521], [-7.673, -1.655, -15.526], [-2.315, 3.013, -15.455], [-0.684, 2.449, -15.452], [-1.344, 5.878, -15.486], [-8.698, 3.567, -15.463], [-3.342, 8.219, -15.485], [-7.336, 4.744, -15.448], [-6.672, 1.3, -15.521], [-5.705, 4.186, -15.456], [-4.677, 7.029, -15.465], [-4.342, 5.342, -15.461], [-3.672, 1.83, -15.468], [-5.365, 2.428, -15.485], [-1.643, -0.438, -15.469], [-7.34, -3.345, -15.462], [-3.353, 0.132, -15.459], [-2.644, 4.752, -15.474], [-0.334, 0.689, -15.46], [-4.342, -2.789, -15.438], [-5.641, -3.921, -15.424], [-7.39, -0.686, -14.09], [-7.676, 1.071, -14.081], [-9.069, -0.058, -14.081], [-4.024, -1.738, -14.01], [-8.376, 4.53, -13.992], [-3.327, 2.784, -13.996], [-8.045, -5.282, -13.982], [-3.645, 4.536, -14.007], [-2.633, -0.63, -14.002], [-4.358, 7.986, -13.998], [-5.053, 3.392, -14.002], [-6.649, -4.102, -13.95], [-2.026, 9.337, -13.3], [-5.04, 0.75, -13.318], [-0.965, 4.182, -13.304], [-5.999, 5.891, -13.268], [-5.063, -1.759, -12.677], [-6.788, -1.337, -12.653], [-7.882, 3.608, -12.636], [-6.162, 3.161, -12.667], [-7.433, 1.944, -12.644], [-1.935, 6.687, -12.626], [-3.63, 7.135, -12.649], [-3.142, 5.431, -12.646], [-2.384, 0.364, -12.622], [-2.572, 2.124, -12.607], [-0.961, 1.367, -12.582], [-6.277, -3.036, -12.536], [-8.173, 0.209, -11.483], [-7.469, -6.069, -11.141], [-2.936, 3.668, -11.134], [-3.45, -0.697, -11.134], [-5.322, 3.491, -10.896], [-5.819, -4.282, -10.863], [-4.508, 7.492, -10.866], [-6.094, -1.43, -10.263], [-8.002, -6.904, -8.833], [-8.12, 0.057, -8.785], [-2.081, 3.499, -8.783], [-3.935, -0.029, -8.675], [-4.042, 6.927, -8.559], [-5.997, 3.449, -8.569], [-6.016, -3.607, -8.441], [-8.104, -2.312, -7.831], [-1.949, 1.195, -7.846], [-2.043, 8.18, -7.838], [-6.026, 1.098, -7.83], [-4.0, 4.607, -7.74], [-8.051, 4.503, -7.732], [-4.003, -2.324, -7.719], [-8.027, -2.317, -5.325], [-2.007, 8.11, -5.325], [-6.02, 1.158, -5.325], [-8.027, 4.634, -5.325], [-2.007, 1.158, -5.325], [-4.013, 4.634, -5.325], [-4.013, -2.317, -5.325], [-6.02, -1.158, -4.506], [-8.027, 2.317, -4.506], [-4.013, 2.317, -4.506], [-6.02, 5.793, -4.506], [-8.027, -4.634, -4.506], [-2.007, 5.793, -4.506], [-2.007, -1.158, -4.506], [-6.02, -1.158, -2.048], [-8.027, 2.317, -2.048], [-4.013, 2.317, -2.048], [-6.02, 5.793, -2.048], [-8.027, -4.634, -2.048], [-2.007, 5.793, -2.048], [-2.007, -1.158, -2.048], [-4.013, 0.0, -1.229], [-6.02, 3.476, -1.229], [-2.007, 3.476, -1.229], [-4.013, 6.951, -1.229], [-6.02, -3.476, -1.229], [-8.027, 0.0, -1.229], [-2.007, 10.427, -1.229], [-4.013, 0.0, 1.229], [-6.02, 3.476, 1.229], [-2.007, 3.476, 1.229], [-4.013, 6.951, 1.229], [-6.02, -3.476, 1.229], [-8.027, 0.0, 1.229], [0.0, 0.0, 1.229], [-2.007, 1.158, 2.048], [-4.013, 4.634, 2.048], [-8.027, -2.317, 2.048], [-2.007, 8.11, 2.048], [-4.013, -2.317, 2.048], [-6.02, 1.158, 2.048], [-8.027, 4.634, 2.048], [-2.007, 1.158, 4.506], [-4.013, 4.634, 4.506], [-8.027, -2.317, 4.506], [-2.007, 8.11, 4.506], [-4.013, -2.317, 4.506], [-6.02, 1.158, 4.506], [-8.027, 4.634, 4.506], [-8.027, -4.634, 5.325], [-2.007, 5.793, 5.325], [-6.02, -1.158, 5.325], [-8.027, 2.317, 5.325], [-2.007, -1.158, 5.325], [-4.013, 2.317, 5.325], [-6.02, 5.793, 5.325], [-6.002, -1.157, 7.72], [-5.916, 5.694, 7.73], [-1.975, -1.169, 7.737], [-1.955, 5.753, 7.828], [-8.031, 2.38, 7.845], [-4.086, 2.319, 7.84], [-8.067, -4.706, 7.83], [-5.892, -3.546, 8.44], [-3.974, 6.947, 8.566], [-3.992, -0.037, 8.557], [-7.956, 0.049, 8.671], [-0.055, -0.061, 8.779], [-2.09, 3.419, 8.785], [-6.045, 3.51, 8.833], [-7.811, -2.517, 10.258], [-4.715, -0.16, 10.862], [-5.205, -3.705, 10.868], [-3.696, 7.569, 10.89], [-7.132, 0.137, 11.127], [-2.639, 9.711, 11.126], [-6.511, 4.385, 11.148], [-2.253, 3.461, 11.478], [-6.529, -3.478, 12.528], [-7.701, 3.333, 12.589], [-9.14, 2.309, 12.599], [-7.537, 1.58, 12.608], [-2.253, 0.004, 12.636], [-3.978, 0.427, 12.644], [-2.738, 1.67, 12.629], [-3.386, 4.971, 12.632], [-3.812, 6.673, 12.667], [-5.064, 5.412, 12.641], [-8.258, -3.074, 12.641], [-7.023, -1.794, 12.676], [-4.087, -2.259, 13.272], [-8.11, -5.713, 13.298], [-9.183, -0.521, 13.309], [-5.084, 2.905, 13.301], [-5.798, -4.337, 13.94], [-5.077, 0.22, 13.99], [-6.783, 0.88, 13.985], [-3.456, 7.75, 14.008], [-1.734, -0.89, 13.996], [-2.067, 8.95, 13.998], [-7.48, 4.295, 13.987], [-6.111, 5.447, 13.992], [-6.532, -0.877, 14.009], [-2.754, 4.322, 14.071], [-2.482, 2.55, 14.083], [-1.093, 3.685, 14.082], [-7.806, 0.617, 15.434], [-6.791, -4.572, 15.448], [-5.773, -1.691, 15.432], [-5.44, -3.383, 15.411], [-2.776, -1.108, 15.447], [-6.778, 3.514, 15.452], [-9.441, 1.189, 15.449], [-4.408, -0.553, 15.448], [-2.782, 6.98, 15.492], [-5.434, 4.66, 15.448], [-6.456, 1.819, 15.462], [-1.417, 0.074, 15.465], [-5.763, 6.429, 15.463], [-4.766, 1.199, 15.487], [-4.467, 7.561, 15.468], [-8.424, -4.014, 15.512], [-9.778, 2.96, 15.471], [-2.457, 5.286, 15.523], [-3.808, 4.082, 15.47], [-1.746, 1.763, 15.485], [-8.475, 4.087, 15.469], [-3.463, 2.329, 15.528], [-7.487, -1.127, 15.491], [-8.79, -2.246, 15.492], [-1.436, 2.732, 16.956], [-5.427, -0.716, 16.912], [-2.411, 7.966, 16.929], [-6.449, 4.5, 16.92], [-3.13, 3.345, 16.958], [-7.134, -0.138, 16.931], [-4.119, 8.536, 16.922], [-8.145, 5.066, 16.922], [-1.755, 4.498, 16.96], [-5.8, 1.045, 16.93], [-2.774, 9.718, 16.935], [-6.816, 6.266, 16.903], [-8.124, 2.374, 17.636], [-4.118, 5.847, 17.643], [-7.12, -2.846, 17.64], [-3.109, 0.629, 17.647], [-0.788, 1.985, 18.352], [-4.774, -1.457, 18.318], [-1.771, 7.211, 18.329], [-5.806, 3.741, 18.32], [-7.113, -5.537, 18.333], [-3.089, -2.08, 18.321], [-8.107, -0.316, 18.328], [-4.108, 3.163, 18.343], [-0.434, 0.232, 18.34], [-4.48, -3.22, 18.319], [-1.424, 5.449, 18.35], [-5.457, 1.982, 18.337], [-1.805, 1.8, 19.806], [-5.81, -1.686, 19.768], [-2.793, 7.013, 19.786], [-6.811, 3.541, 19.796], [-8.442, 4.101, 19.798], [-4.419, 7.58, 19.786], [-7.439, -1.122, 19.772], [-3.432, 2.362, 19.798], [-8.467, -3.984, 19.804], [-4.462, -0.499, 19.794], [-9.465, 1.234, 19.79], [-5.45, 4.717, 19.761], [-9.792, 2.922, 19.8], [-5.773, 6.406, 19.763], [-8.794, -2.293, 19.814], [-4.785, 1.188, 19.804], [-6.767, -4.565, 19.798], [-2.758, -1.086, 19.781], [-7.772, 0.644, 19.794], [-3.759, 4.122, 19.796], [-1.455, 0.043, 19.802], [-5.461, -3.443, 19.806], [-2.461, 5.249, 19.793], [-6.48, 1.774, 19.796], [-9.466, 3.896, 21.264], [-5.452, 7.376, 21.23], [-8.44, -1.307, 21.252], [-4.446, 2.165, 21.264], [-1.121, 1.032, 21.27], [-5.132, -2.438, 21.249], [-2.117, 6.218, 21.242], [-6.144, 2.742, 21.256], [-7.777, -4.768, 21.262], [-3.764, -1.284, 21.25], [-8.795, 0.445, 21.251], [-4.803, 3.926, 21.235], [-6.115, 0.058, 21.948], [-2.108, 3.525, 21.94], [-7.13, 5.264, 21.939], [-3.109, 8.745, 21.946], [-8.812, 3.146, 22.666], [-4.801, 6.63, 22.622], [-7.803, -2.059, 22.649], [-3.8, 1.408, 22.67], [-7.117, 2.56, 22.655], [-3.105, 6.033, 22.623], [-6.108, -2.614, 22.651], [-2.089, 0.853, 22.684], [-8.464, 1.382, 22.658], [-4.472, 4.866, 22.632], [-7.45, -3.824, 22.668], [-3.428, -0.341, 22.659]]}}, {"contact_face": "(111)", "contact_strains_percent": [0.2, 0.2], "area_angstrom2": 97.6, "formula": "B168Ge98Y17", "electron_barrier_eV": 0.65, "hole_barrier_eV": 0.0, "interface_energy_J_per_m2": 1.53, "rough_electron_barriers_at_the_semiconductors_upper_and_lower_faces_from_the_field_in_its_middle_eV": [0.37, 0.93], "k_mesh": [4, 4, 1], "largest_force_eV_per_angstrom": 0.092, "relaxation_settled": true, "thickest_mixed_layer_angstrom": 1.1, "contact_atoms": 185, "contact_atoms_over_3.6_angstrom_from_the_semiconductors": 128, "structure_from_the_learned_potential": {"lattice_angstrom": [[-2.007, 10.427, 0.0], [-8.027, -6.951, 0.0], [4.09, 1.219, 39.422]], "species": ["B", "B", "B", "B", "B", "B", "B", "B", "B", "B", "B", "B", "B", "B", "B", "B", "B", "B", "B", "B", "B", "B", "B", "B", "B", "B", "B", "B", "B", "B", "B", "B", "B", "B", "B", "B", "Y", "Y", "Y", "Y", "B", "B", "B", "B", "B", "B", "B", "B", "B", "B", "B", "B", "Ge", "Ge", "Ge", "Ge", "Ge", "Ge", "Ge", "Ge", "Ge", "Ge", "Ge", "Ge", "Ge", "Ge", "Ge", "Ge", "Ge", "Ge", "Ge", "Ge", "Ge", "Ge", "Ge", "Ge", "Ge", "Ge", "Ge", "Ge", "Ge", "Ge", "Ge", "Ge", "Ge", "Ge", "Ge", "Ge", "Ge", "Ge", "Ge", "Ge", "Ge", "Ge", "Ge", "Ge", "Ge", "Ge", "Ge", "Ge", "Ge", "Ge", "Ge", "Ge", "Ge", "Ge", "Ge", "Ge", "Ge", "Ge", "Ge", "Ge", "Ge", "Ge", "Ge", "Ge", "Ge", "Ge", "Ge", "Ge", "Ge", "Ge", "Ge", "Ge", "Ge", "Ge", "Ge", "Ge", "Ge", "Ge", "Ge", "Ge", "Ge", "Ge", "Ge", "Ge", "Ge", "Ge", "Ge", "Ge", "Ge", "Ge", "Ge", "Y", "Ge", "Ge", "Ge", "Ge", "Ge", "Ge", "Ge", "B", "B", "B", "B", "B", "B", "B", "B", "B", "B", "B", "B", "Y", "Y", "Y", "Y", "B", "B", "B", "B", "B", "B", "B", "B", "B", "B", "B", "B", "B", "B", "B", "B", "B", "B", "B", "B", "B", "B", "B", "B", "B", "B", "B", "B", "B", "B", "B", "B", "B", "B", "B", "B", "B", "B", "B", "B", "B", "B", "B", "B", "B", "B", "B", "B", "Y", "Y", "Y", "Y", "B", "B", "B", "B", "B", "B", "B", "B", "B", "B", "B", "B", "B", "B", "B", "B", "B", "B", "B", "B", "B", "B", "B", "B", "B", "B", "B", "B", "B", "B", "B", "B", "B", "B", "B", "B", "B", "B", "B", "B", "B", "B", "B", "B", "B", "B", "B", "B", "Y", "Y", "Y", "Y", "B", "B", "B", "B", "B", "B", "B", "B", "B", "B", "B", "B"], "cartesian_positions_angstrom": [[-6.639, 1.152, -15.48], [-1.678, 7.581, -15.478], [-7.716, -1.761, -15.478], [-1.37, 5.821, -15.347], [-5.33, 2.289, -15.429], [-6.348, -0.617, -15.344], [-8.319, 1.77, -15.345], [-3.319, 8.143, -15.431], [-7.387, -3.463, -15.423], [-4.367, -2.914, -15.346], [-0.348, 0.571, -15.348], [-2.662, 4.67, -15.321], [-4.352, 5.248, -15.347], [-8.674, 3.464, -15.328], [-7.322, 4.627, -15.336], [-2.317, 2.9, -15.352], [-4.706, -1.162, -15.329], [-3.348, 0.024, -15.352], [-5.68, -4.037, -15.332], [-1.657, -0.542, -15.305], [-4.663, 6.947, -15.319], [-0.699, 2.321, -15.308], [-5.696, 4.048, -15.316], [-3.652, 1.714, -15.308], [-8.266, -0.986, -13.996], [-7.039, 0.292, -13.995], [-8.76, 0.716, -13.995], [-4.396, 2.537, -13.89], [-1.995, -1.604, -13.89], [-7.646, -4.401, -13.887], [-3.392, -2.708, -13.866], [-5.986, -5.051, -13.866], [-4.656, 4.302, -13.865], [-7.395, -6.207, -13.861], [-2.954, 3.653, -13.86], [-3.682, -0.909, -13.864], [-2.935, 6.305, -13.199], [-5.99, -2.221, -13.202], [-7.112, 2.88, -13.2], [-2.004, 1.16, -13.152], [-9.761, 3.115, -12.528], [-8.557, -1.854, -12.544], [-4.453, -0.043, -12.532], [-1.82, 3.891, -12.527], [-9.362, 1.401, -12.54], [-6.142, 0.472, -12.544], [-4.902, 1.664, -12.499], [-8.145, -3.526, -12.497], [-2.992, 8.824, -12.501], [-5.598, 6.717, -12.463], [-7.023, 5.7, -12.463], [-5.429, 4.977, -12.463], [-8.022, 0.004, -11.431], [-6.556, -4.183, -11.055], [-4.354, 7.776, -11.056], [-5.125, 3.371, -11.056], [-7.57, -6.357, -10.818], [-3.722, -0.684, -10.82], [-2.734, 3.575, -10.814], [-8.022, 0.001, -8.867], [-6.058, -3.51, -8.705], [-5.968, 3.457, -8.708], [-4.019, 7.002, -8.707], [-4.035, -0.031, -8.522], [-9.99, 3.465, -8.524], [-2.013, 3.509, -8.519], [-1.969, 8.059, -7.826], [-6.076, 1.154, -7.827], [-7.998, -2.26, -7.825], [-7.972, 4.633, -7.772], [-4.035, 4.679, -7.773], [-4.037, -2.362, -7.773], [-2.002, 1.155, -7.769], [-8.027, -2.317, -5.325], [-2.007, 8.11, -5.325], [-6.02, 1.158, -5.325], [-8.027, 4.634, -5.325], [-2.007, 1.158, -5.325], [-4.013, 4.634, -5.325], [-4.013, -2.317, -5.325], [-6.02, -1.158, -4.506], [-8.027, 2.317, -4.506], [-4.013, 2.317, -4.506], [-6.02, 5.793, -4.506], [-8.027, -4.634, -4.506], [-2.007, 5.793, -4.506], [-2.007, -1.158, -4.506], [-6.02, -1.158, -2.048], [-8.027, 2.317, -2.048], [-4.013, 2.317, -2.048], [-6.02, 5.793, -2.048], [-8.027, -4.634, -2.048], [-2.007, 5.793, -2.048], [-2.007, -1.158, -2.048], [-4.013, 0.0, -1.229], [-6.02, 3.476, -1.229], [-2.007, 3.476, -1.229], [-4.013, 6.951, -1.229], [-6.02, -3.476, -1.229], [-8.027, 0.0, -1.229], [-2.007, 10.427, -1.229], [-4.013, 0.0, 1.229], [-6.02, 3.476, 1.229], [-2.007, 3.476, 1.229], [-4.013, 6.951, 1.229], [-6.02, -3.476, 1.229], [-8.027, 0.0, 1.229], [0.0, 0.0, 1.229], [-2.007, 1.158, 2.048], [-4.013, 4.634, 2.048], [-8.027, -2.317, 2.048], [-2.007, 8.11, 2.048], [-4.013, -2.317, 2.048], [-6.02, 1.158, 2.048], [-8.027, 4.634, 2.048], [-2.007, 1.158, 4.506], [-4.013, 4.634, 4.506], [-8.027, -2.317, 4.506], [-2.007, 8.11, 4.506], [-4.013, -2.317, 4.506], [-6.02, 1.158, 4.506], [-8.027, 4.634, 4.506], [-8.027, -4.634, 5.325], [-2.007, 5.793, 5.325], [-6.02, -1.158, 5.325], [-8.027, 2.317, 5.325], [-2.007, -1.158, 5.325], [-4.013, 2.317, 5.325], [-6.02, 5.793, 5.325], [-2.076, -1.2, 7.712], [-6.078, -1.079, 7.772], [-8.07, -4.573, 7.791], [-1.987, 5.755, 7.808], [-7.968, 2.286, 7.815], [-3.96, 2.335, 7.834], [-6.0, 5.791, 7.832], [-2.069, 10.38, 8.455], [-4.043, -0.008, 8.6], [-3.965, 6.966, 8.619], [-5.985, -3.356, 8.647], [-8.08, 0.008, 8.762], [-5.935, 3.457, 8.801], [-2.01, 3.454, 8.852], [-8.208, 4.645, 10.313], [-0.774, -0.103, 10.861], [-3.229, 7.489, 10.886], [-4.392, -0.64, 10.916], [-8.84, 0.132, 11.133], [-5.49, -2.784, 11.153], [-1.494, 2.491, 11.155], [-5.787, 3.515, 11.473], [-9.482, 3.658, 12.496], [-8.386, -3.231, 12.51], [-8.586, -1.473, 12.504], [-7.809, 3.205, 12.561], [-4.066, 6.684, 12.561], [-5.279, 5.435, 12.575], [-8.989, 1.923, 12.577], [-2.944, 1.61, 12.58], [-6.978, -2.163, 12.574], [-4.242, 0.392, 12.59], [-4.61, 2.107, 12.608], [-5.767, 7.096, 12.64], [-6.85, 0.666, 13.272], [-2.974, 4.166, 13.278], [-1.999, -1.085, 13.287], [-5.934, -4.577, 13.43], [-0.211, 0.998, 13.897], [-2.977, 6.886, 13.932], [-1.302, 6.179, 13.926], [-9.531, 1.006, 13.943], [-4.605, -0.653, 13.959], [-5.986, -1.846, 13.949], [-0.556, 2.778, 13.956], [-1.917, 1.608, 13.962], [-4.309, -2.437, 13.983], [-5.596, 4.547, 14.021], [-6.942, 3.385, 14.035], [-5.26, 2.789, 14.047], [-2.293, 8.764, 15.356], [-0.61, 0.031, 15.353], [-8.274, -0.479, 15.361], [-3.262, 5.849, 15.395], [-1.248, 3.562, 15.43], [-6.644, -1.044, 15.394], [-7.28, -5.745, 15.443], [-2.609, 2.408, 15.42], [-1.571, 5.256, 15.433], [-3.258, -2.253, 15.447], [-2.285, 0.648, 15.441], [-3.64, 7.597, 15.44], [-3.579, -0.485, 15.427], [-6.291, -2.814, 15.44], [-8.61, 1.27, 15.457], [-5.268, 0.102, 15.458], [-7.583, -3.963, 15.434], [-4.567, 4.727, 15.439], [-7.289, 2.378, 15.464], [-4.604, -3.425, 15.46], [-4.232, 2.972, 15.469], [-6.281, 5.308, 15.472], [-5.592, 1.794, 15.48], [-7.645, 4.131, 15.488], [-1.608, 2.566, 16.889], [-5.65, -0.898, 16.884], [-2.588, 7.813, 16.865], [-6.611, 4.339, 16.928], [-1.205, 0.812, 16.863], [-5.27, -2.632, 16.909], [-2.273, 6.046, 16.874], [-6.279, 2.578, 16.922], [-7.931, -4.925, 16.896], [-3.937, -1.434, 16.894], [-8.939, 0.238, 16.877], [-4.924, 3.761, 16.91], [-4.935, 6.455, 17.593], [-8.948, 2.965, 17.586], [-3.929, 1.229, 17.587], [-7.951, -2.248, 17.581], [-1.524, -0.119, 18.276], [-5.618, -3.575, 18.298], [-2.589, 5.108, 18.279], [-6.618, 1.613, 18.299], [-3.26, 8.548, 18.269], [-7.256, 5.101, 18.317], [-2.269, 3.343, 18.277], [-6.279, -0.151, 18.291], [-2.933, -1.234, 18.283], [-6.953, -4.765, 18.298], [-3.955, 3.962, 18.301], [-7.962, 0.427, 18.275], [-0.584, 0.112, 19.79], [-4.56, -3.406, 19.716], [-1.58, 5.308, 19.742], [-5.589, 1.814, 19.741], [-2.282, 0.671, 19.686], [-6.256, -2.813, 19.791], [-3.276, 5.882, 19.742], [-7.285, 2.403, 19.755], [-3.26, -2.271, 19.715], [-7.301, -5.705, 19.798], [-4.29, 2.941, 19.717], [-8.3, -0.52, 19.76], [-3.622, -0.518, 19.765], [-7.639, -3.949, 19.725], [-4.635, 4.696, 19.79], [-8.636, 1.242, 19.711], [-2.236, 8.772, 19.722], [-6.274, 5.255, 19.809], [-1.244, 3.552, 19.734], [-5.247, 0.052, 19.732], [-3.578, 7.58, 19.738], [-7.628, 4.088, 19.737], [-2.595, 2.367, 19.733], [-6.598, -1.119, 19.769], [-2.549, -0.271, 21.174], [-6.668, -3.83, 21.217], [-3.606, 4.925, 21.217], [-7.64, 1.397, 21.197], [-4.266, 8.372, 21.192], [-8.216, 4.865, 21.223], [-3.3, 3.168, 21.176], [-7.276, -0.349, 21.217], [-2.896, 9.516, 21.21], [-6.945, 6.13, 21.222], [-1.924, 4.333, 21.202], [-5.931, 0.814, 21.184], [-5.946, 3.547, 21.906], [-1.926, 7.019, 21.918], [-4.934, -1.675, 21.903], [-0.915, 1.809, 21.902], [-4.568, 7.414, 22.586], [-8.561, 3.914, 22.63], [-3.657, 2.228, 22.564], [-7.586, -1.281, 22.622], [-4.261, 5.661, 22.622], [-8.308, 2.146, 22.592], [-3.201, 0.499, 22.563], [-7.315, -3.065, 22.63], [-5.956, 6.296, 22.632], [-1.94, 9.727, 22.618], [-4.931, 0.972, 22.563], [-0.943, 4.553, 22.595]]}, "structure_relaxed_in_r2scan": {"lattice_angstrom": [[-2.007, 10.427, 0.0], [-8.027, -6.951, 0.0], [4.102, 1.216, 39.486]], "species": ["B", "B", "B", "B", "B", "B", "B", "B", "B", "B", "B", "B", "B", "B", "B", "B", "B", "B", "B", "B", "B", "B", "B", "B", "B", "B", "B", "B", "B", "B", "B", "B", "B", "B", "B", "B", "Y", "Y", "Y", "Y", "B", "B", "B", "B", "B", "B", "B", "B", "B", "B", "B", "B", "Ge", "Ge", "Ge", "Ge", "Ge", "Ge", "Ge", "Ge", "Ge", "Ge", "Ge", "Ge", "Ge", "Ge", "Ge", "Ge", "Ge", "Ge", "Ge", "Ge", "Ge", "Ge", "Ge", "Ge", "Ge", "Ge", "Ge", "Ge", "Ge", "Ge", "Ge", "Ge", "Ge", "Ge", "Ge", "Ge", "Ge", "Ge", "Ge", "Ge", "Ge", "Ge", "Ge", "Ge", "Ge", "Ge", "Ge", "Ge", "Ge", "Ge", "Ge", "Ge", "Ge", "Ge", "Ge", "Ge", "Ge", "Ge", "Ge", "Ge", "Ge", "Ge", "Ge", "Ge", "Ge", "Ge", "Ge", "Ge", "Ge", "Ge", "Ge", "Ge", "Ge", "Ge", "Ge", "Ge", "Ge", "Ge", "Ge", "Ge", "Ge", "Ge", "Ge", "Ge", "Ge", "Ge", "Ge", "Ge", "Ge", "Ge", "Ge", "Y", "Ge", "Ge", "Ge", "Ge", "Ge", "Ge", "Ge", "B", "B", "B", "B", "B", "B", "B", "B", "B", "B", "B", "B", "Y", "Y", "Y", "Y", "B", "B", "B", "B", "B", "B", "B", "B", "B", "B", "B", "B", "B", "B", "B", "B", "B", "B", "B", "B", "B", "B", "B", "B", "B", "B", "B", "B", "B", "B", "B", "B", "B", "B", "B", "B", "B", "B", "B", "B", "B", "B", "B", "B", "B", "B", "B", "B", "Y", "Y", "Y", "Y", "B", "B", "B", "B", "B", "B", "B", "B", "B", "B", "B", "B", "B", "B", "B", "B", "B", "B", "B", "B", "B", "B", "B", "B", "B", "B", "B", "B", "B", "B", "B", "B", "B", "B", "B", "B", "B", "B", "B", "B", "B", "B", "B", "B", "B", "B", "B", "B", "Y", "Y", "Y", "Y", "B", "B", "B", "B", "B", "B", "B", "B", "B", "B", "B", "B"], "cartesian_positions_angstrom": [[-6.679, 1.203, -15.395], [-1.704, 7.53, -15.391], [-7.668, -1.75, -15.406], [-1.35, 5.78, -15.424], [-5.376, 2.325, -15.37], [-6.328, -0.569, -15.415], [-8.376, 1.772, -15.419], [-3.329, 8.102, -15.362], [-7.352, -3.44, -15.381], [-4.367, -2.893, -15.376], [-0.361, 0.574, -15.371], [-2.654, 4.647, -15.398], [-4.345, 5.252, -15.37], [-8.701, 3.468, -15.394], [-7.338, 4.635, -15.368], [-2.314, 2.885, -15.354], [-4.696, -1.132, -15.387], [-3.342, 0.045, -15.367], [-5.674, -4.02, -15.361], [-1.662, -0.559, -15.368], [-4.671, 6.943, -15.37], [-0.68, 2.325, -15.35], [-5.705, 4.07, -15.361], [-3.676, 1.739, -15.367], [-8.361, -0.957, -13.984], [-7.009, 0.213, -13.977], [-8.7, 0.8, -13.976], [-4.372, 2.535, -13.904], [-1.998, -1.549, -13.9], [-7.664, -4.398, -13.901], [-3.353, -2.713, -13.912], [-5.985, -5.004, -13.899], [-4.69, 4.296, -13.9], [-7.38, -6.192, -13.911], [-2.966, 3.685, -13.906], [-3.693, -0.913, -13.909], [-2.959, 6.338, -13.194], [-6.002, -2.241, -13.185], [-7.088, 2.886, -13.188], [-2.01, 1.171, -13.176], [-9.751, 3.174, -12.563], [-8.615, -1.823, -12.53], [-4.432, -0.073, -12.564], [-1.868, 3.901, -12.567], [-9.315, 1.453, -12.515], [-6.133, 0.42, -12.517], [-4.888, 1.645, -12.53], [-8.172, -3.502, -12.528], [-2.978, 8.865, -12.528], [-5.578, 6.73, -12.525], [-7.038, 5.759, -12.506], [-5.461, 4.951, -12.514], [-8.025, 0.025, -11.329], [-6.551, -4.18, -11.018], [-4.36, 7.768, -11.03], [-5.14, 3.397, -11.026], [-7.576, -6.343, -10.801], [-3.713, -0.683, -10.814], [-2.749, 3.581, -10.814], [-8.027, 0.001, -8.793], [-6.07, -3.503, -8.664], [-5.978, 3.451, -8.669], [-4.013, 7.005, -8.67], [-4.035, -0.038, -8.503], [-9.997, 3.472, -8.501], [-2.029, 3.505, -8.505], [-1.976, 8.069, -7.81], [-6.065, 1.15, -7.812], [-8.009, -2.275, -7.812], [-7.975, 4.642, -7.765], [-4.047, 4.673, -7.768], [-4.031, -2.372, -7.766], [-2.007, 1.154, -7.771], [-8.027, -2.317, -5.325], [-2.007, 8.11, -5.325], [-6.02, 1.158, -5.325], [-8.027, 4.634, -5.325], [-2.007, 1.158, -5.325], [-4.013, 4.634, -5.325], [-4.013, -2.317, -5.325], [-6.02, -1.158, -4.506], [-8.027, 2.317, -4.506], [-4.013, 2.317, -4.506], [-6.02, 5.793, -4.506], [-8.027, -4.634, -4.506], [-2.007, 5.793, -4.506], [-2.007, -1.158, -4.506], [-6.02, -1.158, -2.048], [-8.027, 2.317, -2.048], [-4.013, 2.317, -2.048], [-6.02, 5.793, -2.048], [-8.027, -4.634, -2.048], [-2.007, 5.793, -2.048], [-2.007, -1.158, -2.048], [-4.013, 0.0, -1.229], [-6.02, 3.476, -1.229], [-2.007, 3.476, -1.229], [-4.013, 6.951, -1.229], [-6.02, -3.476, -1.229], [-8.027, 0.0, -1.229], [-2.007, 10.427, -1.229], [-4.013, 0.0, 1.229], [-6.02, 3.476, 1.229], [-2.007, 3.476, 1.229], [-4.013, 6.951, 1.229], [-6.02, -3.476, 1.229], [-8.027, 0.0, 1.229], [0.0, 0.0, 1.229], [-2.007, 1.158, 2.048], [-4.013, 4.634, 2.048], [-8.027, -2.317, 2.048], [-2.007, 8.11, 2.048], [-4.013, -2.317, 2.048], [-6.02, 1.158, 2.048], [-8.027, 4.634, 2.048], [-2.007, 1.158, 4.506], [-4.013, 4.634, 4.506], [-8.027, -2.317, 4.506], [-2.007, 8.11, 4.506], [-4.013, -2.317, 4.506], [-6.02, 1.158, 4.506], [-8.027, 4.634, 4.506], [-8.027, -4.634, 5.325], [-2.007, 5.793, 5.325], [-6.02, -1.158, 5.325], [-8.027, 2.317, 5.325], [-2.007, -1.158, 5.325], [-4.013, 2.317, 5.325], [-6.02, 5.793, 5.325], [-2.068, -1.209, 7.726], [-6.084, -1.075, 7.768], [-8.047, -4.577, 7.785], [-1.974, 5.752, 7.786], [-7.998, 2.302, 7.81], [-3.962, 2.328, 7.82], [-6.012, 5.773, 7.82], [-2.085, 10.398, 8.494], [-4.039, -0.012, 8.581], [-3.971, 6.925, 8.586], [-5.968, -3.351, 8.634], [-8.091, 0.027, 8.737], [-5.946, 3.442, 8.766], [-1.993, 3.446, 8.794], [-8.182, 4.632, 10.292], [-0.843, 0.119, 10.886], [-3.213, 7.152, 10.88], [-4.33, -0.645, 10.912], [-8.83, 0.155, 11.113], [-5.475, -2.775, 11.12], [-1.506, 2.603, 11.127], [-5.792, 3.478, 11.428], [-9.494, 3.682, 12.519], [-8.388, -3.207, 12.568], [-8.532, -1.421, 12.566], [-7.812, 3.228, 12.572], [-4.05, 6.626, 12.62], [-5.3, 5.378, 12.608], [-9.031, 1.948, 12.615], [-2.946, 1.618, 12.607], [-6.953, -2.175, 12.606], [-4.224, 0.363, 12.644], [-4.647, 2.071, 12.611], [-5.753, 7.047, 12.656], [-6.877, 0.656, 13.295], [-2.965, 4.161, 13.285], [-1.955, -1.108, 13.284], [-5.934, -4.558, 13.431], [-0.216, 1.006, 13.941], [-2.961, 6.85, 13.977], [-1.247, 6.212, 13.964], [-9.554, 1.029, 13.963], [-4.578, -0.683, 14.004], [-5.971, -1.866, 13.989], [-0.573, 2.792, 13.983], [-1.922, 1.614, 13.984], [-4.297, -2.466, 13.995], [-5.576, 4.515, 14.058], [-6.946, 3.378, 14.045], [-5.268, 2.75, 14.058], [-2.265, 8.773, 15.413], [-0.592, 0.041, 15.404], [-8.254, -0.496, 15.428], [-3.271, 5.867, 15.46], [-1.263, 3.572, 15.444], [-6.624, -1.062, 15.441], [-7.265, -5.732, 15.455], [-2.602, 2.41, 15.442], [-1.581, 5.266, 15.442], [-3.251, -2.24, 15.44], [-2.274, 0.644, 15.458], [-3.627, 7.622, 15.441], [-3.572, -0.484, 15.47], [-6.286, -2.83, 15.472], [-8.582, 1.247, 15.452], [-5.259, 0.094, 15.484], [-7.598, -3.962, 15.468], [-4.568, 4.734, 15.495], [-7.274, 2.367, 15.463], [-4.602, -3.426, 15.472], [-4.231, 2.982, 15.466], [-6.281, 5.304, 15.49], [-5.583, 1.785, 15.501], [-7.633, 4.131, 15.496], [-1.59, 2.584, 16.913], [-5.628, -0.891, 16.922], [-2.602, 7.806, 16.895], [-6.609, 4.332, 16.948], [-1.235, 0.821, 16.899], [-5.261, -2.645, 16.933], [-2.245, 6.041, 16.908], [-6.28, 2.575, 16.938], [-7.924, -4.938, 16.922], [-3.917, -1.466, 16.92], [-8.934, 0.272, 16.909], [-4.912, 3.737, 16.94], [-4.924, 6.442, 17.623], [-8.941, 2.968, 17.619], [-3.923, 1.23, 17.63], [-7.942, -2.244, 17.624], [-1.565, -0.122, 18.308], [-5.593, -3.584, 18.335], [-2.577, 5.097, 18.315], [-6.61, 1.628, 18.333], [-3.252, 8.547, 18.305], [-7.258, 5.084, 18.342], [-2.234, 3.338, 18.312], [-6.272, -0.137, 18.318], [-2.937, -1.282, 18.315], [-6.948, -4.755, 18.324], [-3.933, 3.922, 18.328], [-7.961, 0.454, 18.314], [-0.563, 0.087, 19.78], [-4.578, -3.388, 19.798], [-1.56, 5.296, 19.779], [-5.578, 1.828, 19.776], [-2.258, 0.669, 19.764], [-6.275, -2.797, 19.789], [-3.259, 5.882, 19.774], [-7.272, 2.415, 19.8], [-3.275, -2.256, 19.785], [-7.282, -5.741, 19.777], [-4.276, 2.951, 19.78], [-8.292, -0.526, 19.77], [-3.618, -0.496, 19.766], [-7.622, -3.98, 19.795], [-4.612, 4.709, 19.786], [-8.63, 1.238, 19.781], [-2.235, 8.751, 19.775], [-6.238, 5.279, 19.794], [-1.226, 3.532, 19.788], [-5.248, 0.069, 19.771], [-3.587, 7.572, 19.766], [-7.597, 4.105, 19.798], [-2.582, 2.359, 19.762], [-6.599, -1.108, 19.783], [-2.602, -0.314, 21.222], [-6.593, -3.766, 21.255], [-3.588, 4.909, 21.242], [-7.621, 1.442, 21.249], [-4.247, 8.354, 21.235], [-8.289, 4.898, 21.251], [-3.243, 3.148, 21.226], [-7.283, -0.315, 21.238], [-2.908, 9.538, 21.239], [-6.913, 6.05, 21.256], [-1.896, 4.328, 21.245], [-5.925, 0.86, 21.232], [-5.93, 3.547, 21.928], [-1.917, 7.019, 21.934], [-4.929, -1.668, 21.936], [-0.913, 1.812, 21.934], [-4.58, 7.414, 22.645], [-8.616, 3.951, 22.656], [-3.569, 2.201, 22.624], [-7.613, -1.256, 22.648], [-4.236, 5.662, 22.646], [-8.269, 2.192, 22.651], [-3.253, 0.438, 22.618], [-7.244, -3.014, 22.659], [-5.938, 6.243, 22.658], [-1.936, 9.716, 22.644], [-4.942, 1.047, 22.622], [-0.918, 4.507, 22.648]]}}], "notes_on_the_results": {"notes": ["at hole barriers under 0.02 eV the Fermi level is inside r²SCAN's own valence band, whose holes may hold the barrier up", "the search could add or remove atoms at the chemical potentials given, as if from a reservoir, and the interface energy includes what that gained; had the two crystals been their only source, with pure elements left over, the same cells would give 1.99 J/m², or less if those elements reacted in turn"]}, "run_times": ["structure search with the learned potential PET-MAD, 2 runs (283 to 284 atoms): 1,895 to 1,897 s each on 16 vCPUs (AMD EPYC).", "r²SCAN relaxation in our DFT code, 2 runs (283 to 284 atoms): 462 to 860 s each on 16 vCPUs (AMD EPYC).", "r²SCAN single point in our DFT code (284 atoms): 853 s on 60 vCPUs (Intel Xeon).", "r²SCAN single point in our DFT code (283 atoms): 321 s on 60 vCPUs (AMD EPYC)."]}